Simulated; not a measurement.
{"formula": "K2SrBe2F8", "space_group": "R-3m", "property": "Seebeck coefficient against doping and temperature", "of": {"carriers": "electrons"}, "method": {"name": "Boltzmann equation at a constant relaxation time, on r²SCAN's bands with spin–orbit coupling", "program": "The DFT code and BoltzTraP2 26.3.1", "known_error": "In our only tests with gaps over 1 eV in r²SCAN, on three oxides and TiCoSb, whose gaps reach 2.2 eV, it fell short of all 14 measured coefficients, typically by a third."}, "notes": ["BoltzTraP2 interpolated the bands from 62 k-points that symmetry leaves distinct, and misses further points near the edges by about 1 meV.", "Each mass is that of one parabolic band with as many electrons and the same conductivity or Seebeck coefficient.", "The values without an axis are for grains of all orientations side by side.", "While one sign of carrier conducts, the coefficient depends on how the relaxation time changes with energy, and not on its length. The second set of values has scattering in proportion to the density of states, which in doped crystals missed measurements by more, nearly always falling short, and sometimes had the wrong sign.", "The highest power factor is sought among the dopings of 10¹⁷ to 10²¹ per cm³ that give the coefficient the carriers' own sign, and leave the Fermi level within 0.5 eV of the gap.", "Doping only moves the Fermi level in the static crystal's bands, which is crude at 10²¹ per cm³. Phonon drag and polarons are left out, and whether the crystal can be so doped or so heated isn't calculated.", "The remaining notes are on the crystal's structure and ground state.", "The gap of a halide in r²SCAN is typically 25 to 35% too narrow, by our tests."], "caution": "Some of these results are doubtful; see the notes after them.", "values": {"net_doping_per_cm3": [1e+18, 1e+19, 1e+20, 1e+21], "seebeck_coefficient_microvolt_per_K": {"300 K": [-421, -229, -77, null], "600 K": [-511, -315, -137, null], "900 K": [-564, -367, -180, null]}, "seebeck_coefficient_with_scattering_by_density_of_states_microvolt_per_K": {"300 K": [-372, -186, -52, null], "600 K": [-463, -269, -100, null], "900 K": [-515, -319, -137, null]}, "seebeck_coefficient_by_axis_microvolt_per_K": {"a": {"300 K": [-422, -230, -78, null], "600 K": [-512, -316, -138, null], "900 K": [-566, -369, -182, null]}, "c": {"300 K": [-420, -228, -76, null], "600 K": [-509, -313, -134, null], "900 K": [-560, -363, -175, null]}}, "conductivity_over_relaxation_time_1e18_per_ohm_m_s": {"300 K": [0.049, 0.49, 4.8, null], "600 K": [0.048, 0.48, 4.7, null], "900 K": [0.047, 0.47, 4.6, null]}, "conductivity_over_relaxation_time_by_axis_1e18_per_ohm_m_s": {"a": {"300 K": [0.053, 0.53, 5.2, null], "600 K": [0.052, 0.52, 5.1, null], "900 K": [0.051, 0.51, 5.1, null]}, "c": {"300 K": [0.041, 0.41, 3.9, null], "600 K": [0.04, 0.4, 3.8, null], "900 K": [0.038, 0.38, 3.7, null]}}, "fermi_level_above_the_conduction_band_bottom_eV": {"300 K": [-0.06, 0.01, 0.13, null], "600 K": [-0.18, -0.05, 0.12, null], "900 K": [-0.31, -0.13, 0.09, null]}, "conductivity_mass_in_electron_masses": {"300 K": [0.57, 0.58, 0.59, null], "600 K": [0.59, 0.59, 0.6, null], "900 K": [0.6, 0.6, 0.61, null]}, "seebeck_mass_in_electron_masses": {"300 K": [0.57, 0.57, 0.58, null], "600 K": [0.57, 0.57, 0.58, null], "900 K": [0.58, 0.58, 0.58, null]}, "highest_power_factor_over_relaxation_time_1e10_W_per_m_K2_s": {"300 K": 3.2, "600 K": 8.8, "900 K": 16}, "doping_at_that_power_factor_per_cm3": {"300 K": 4e+19, "600 K": 1e+20, "900 K": 2e+20}, "seebeck_coefficient_at_that_power_factor_microvolt_per_K": {"300 K": -131, "600 K": -132, "900 K": -137}, "gap_of_these_bands_eV": 8.35}, "structure": {"cell": {"a": 5.368, "c": 20.433}, "sites": [["K", "6c", 0, 0, 0.2016], ["Sr", "3a", 0, 0, 0], ["Be", "6c", 0, 0, 0.4024], ["F", "6c", 0, 0, 0.327], ["F", "18h", 0.1576, 0.8424, 0.573]], "relaxed_in": "r²SCAN", "starting_structure": "a calculated one from the Materials Project"}, "ground_state": {"method": "r²SCAN", "program": "dft", "energy_above_hull_meV_per_atom": 0, "magnetic_order": "none"}, "notes_on_the_results": {"notes": ["The bands have a gap of 8.35 eV, against a gap of 8.36 eV without spin–orbit coupling.", "Within 0.3 eV of their bottom, the conduction bands have minima at Γ (one valley).", "A null Seebeck coefficient at one doping is where the Fermi level would lie over 0.5 eV beyond the gap, which wasn't calculated."]}, "run_times": {"this_property": ["r²SCAN+SOC single point with band energies, 3 runs (13 atoms, 108 k-points): from 8 s (bands at 8 k-points) to 14 s (bands at 58 k-points) on 16 vCPUs (AMD EPYC), summing to 35 s.", "BoltzTraP2, band interpolation and Boltzmann transport (13 atoms, 15 bands, 62 irreducible k-points): 9 s on 4 vCPUs (AMD EPYC).", "BoltzTraP2, band interpolation and search for valleys (13 atoms, 15 bands, 62 irreducible k-points): 4 s on 4 vCPUs (AMD EPYC).", "Together these used 10 vCPU-minutes."]}}